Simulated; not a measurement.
{"formula": "Cs2GeCl6", "space_group": "Fm-3m", "property": "orbital make-up of the electronic states", "method": {"name": "r²SCAN+rVV10, with Löwdin's projections of the states", "program": "our DFT code", "known_error": "In our tests on 61 crystals, our DFT code and VASP agreed within 0.05 eV on a centre and 1 point on a share nine times in ten, but another choice of orbitals often changes a share by 10 to 60% of itself, and typically moves a centre by 0.1 eV, or by 0.3 for an early metal's d and 0.7 for a metal's p."}, "notes": ["Our DFT code projects the states on free atoms' orbitals, made orthogonal by Löwdin's method, and our own script averages over energy, so counts and shares are approximate.", "A shell's centre is the mean energy of the middle 80% of its filled states, over all its element's atoms, and its marks are the means around their 10% and 90% points. Its count includes its share of the bonds, so a formally empty shell has one too.", "Energies are from the valence-band top, and states are counted down to −17 eV. A shell may have gaps between its marks, so its centre is a mean and needn't be a level. Weight in a distant band can pull a mark far out, and the centre too.", "The shares of the highest filled and the lowest empty state are means over any states that are degenerate with them. Those within 0.3 eV can differ, since a flatter band nearby can outweigh that state.", "The rest of the states lies in shells that aren't named, such as most elements' outer s, or in no orbital, as between the atoms. Most metals' empty p shells aren't projected on, so their neighbours' counts and shares take in part of that weight.", "The empty d shell of Cs isn't projected on, so the other atoms' shares take in part of that weight.", "These states are calculated without spin–orbit coupling, which would split Cs 5p.", "The remaining notes are on the crystal's structure and ground state.", "The gap of a halide in r²SCAN+rVV10 is typically 25 to 35% too narrow, by our tests."], "structure": {"cell": {"a": 10.147}, "sites": [["Cs", "8c", 0.25, 0.25, 0.25], ["Ge", "4a", 0, 0, 0], ["Cl", "24e", 0.2281, 0, 0]], "relaxed_in": "r²SCAN+rVV10", "starting_structure": "a measured one from the Crystallography Open Database"}, "values": {"filled_shells": {"Cs 5p": {"electrons_per_atom": 6.0, "centre_eV": -5.67, "lower_mark_eV": -5.8, "upper_mark_eV": -5.1}, "Ge 4s": {"electrons_per_atom": 1.1, "centre_eV": -8.97, "lower_mark_eV": -15.0, "upper_mark_eV": -7.0}, "Ge 4p": {"electrons_per_atom": 2.0, "centre_eV": null, "lower_mark_eV": null, "upper_mark_eV": -3.4}, "Cl 3p": {"electrons_per_atom": 5.5, "centre_eV": -1.3, "lower_mark_eV": -3.8, "upper_mark_eV": -0.2}}, "shares_within_0.3_eV_of_the_valence_band_top_percent": {"Cl 3p": 99, "the rest": 1}, "shares_within_0.3_eV_of_the_conduction_band_bottom_percent": {"Cl 3p": 51, "Ge 4s": 36, "the rest": 12}, "shares_of_the_highest_filled_state_percent": {"Cl 3p": 100}, "shares_of_the_lowest_empty_state_percent": {"Cl 3p": 50, "Ge 4s": 36, "the rest": 14}}, "ground_state": {"method": "r²SCAN+rVV10", "program": "our DFT code", "energy_above_hull_meV_per_atom": 0, "magnetic_order": "none"}, "notes_on_the_results": {"notes": ["Part of Ge 4p lies far down, among the s bands, which pull its lower mark down to −13.9 eV, and can pull its centre too, which comes out at −7.01 eV, so neither is given as a value.", "The highest energy at which Cs 5p holds most of the states is −5.52 eV, and the next band begins 1.65 eV above that."]}, "run_times": {"this_property": ["Our DFT code, r²SCAN+rVV10 single point with density of states (9 atoms, 5×5×5 k-mesh, 10×10×10 k-mesh for the density of states): 13 s on 16 vCPUs (Intel Xeon)."]}}